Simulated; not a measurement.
{"formula": "Bi4Ti3O12", "space_group": "Pc", "property": "Seebeck coefficient against doping and temperature", "of": {"carriers": "holes"}, "method": {"name": "Boltzmann equation at a constant relaxation time, on r²SCAN's bands with spin–orbit coupling", "program": "The DFT code and BoltzTraP2 26.3.1", "known_error": "In our only tests with gaps over 1 eV in r²SCAN, on three oxides and TiCoSb, whose gaps reach 2.2 eV, it fell short of all 14 measured coefficients, typically by a third. Our checks add no k-points between the lines that a note describes, so a value can occasionally be off by several times what they show, above all where many bands cross near an edge, as in a supercell."}, "notes": ["Each mass is that of one parabolic band with as many holes and the same conductivity or Seebeck coefficient.", "While one sign of carrier conducts, the coefficient depends on how the relaxation time changes with energy, and not on its length. The second set of values has scattering in proportion to the density of states, which in doped crystals missed measurements by more, nearly always falling short, and sometimes had the wrong sign.", "Doping only moves the Fermi level in the static crystal's bands, which is crude at 10²¹ per cm³. Phonon drag and polarons are left out, and whether the crystal can be so doped or so heated isn't calculated.", "The remaining notes are on the crystal's structure and ground state.", "With spin–orbit coupling a gap in r²SCAN is usually too narrow, so it needn't be nearer the real one than the gap without."], "caution": "Some of these results are doubtful; see the notes after them.", "structure": {"cell": {"a": 16.789, "b": 5.41, "c": 5.464, "beta": 99.33}, "sites": [["Bi", "2a", 0, 0.227, 0], ["Bi", "2a", 0.154, 0.2712, 0.5815], ["Bi", "2a", 0.4459, 0.2464, 0.7437], ["Bi", "2a", 0.7114, 0.25, 0.8803], ["Ti", "2a", 0.3225, 0.2508, 0.2317], ["Ti", "2a", 0.5814, 0.2524, 0.3573], ["Ti", "2a", 0.8346, 0.252, 0.49], ["O", "2a", 0.0782, 0.4896, 0.8176], ["O", "2a", 0.0784, 0.01, 0.3177], ["O", "2a", 0.2183, 0.3041, 0.1861], ["O", "2a", 0.3347, 0.0352, 0.5378], ["O", "2a", 0.3584, 0.4838, 1.0006], ["O", "2a", 0.4656, 0.1856, 0.348], ["O", "2a", 0.5661, 0.4633, 0.6677], ["O", "2a", 0.6004, 0.0267, 0.1244], ["O", "2a", 0.6983, 0.3229, 0.4671], ["O", "2a", 0.8001, 0.0282, 0.2177], ["O", "2a", 0.8276, 0.4515, 0.8026], ["O", "2a", 0.9397, 0.191, 0.5527]], "relaxed_in": "r²SCAN", "starting_structure": "a calculated one from the Materials Project"}, "values": {"net_doping_per_cm3": [1e+18, 1e+19, 1e+20, 1e+21], "seebeck_coefficient_microvolt_per_K": {"300 K": [705, 507, 311, 132], "600 K": [772, 574, 376, 179], "900 K": [802, 604, 405, 206]}, "seebeck_coefficient_with_scattering_by_density_of_states_microvolt_per_K": {"300 K": [657, 460, 267, 128], "600 K": [779, 581, 384, 200], "900 K": [816, 618, 420, 223]}, "seebeck_coefficient_by_axis_microvolt_per_K": {"best conducting": {"300 K": [694, 496, 300, 121], "600 K": [763, 564, 366, 170], "900 K": [795, 596, 398, 200]}, "second": {"300 K": [724, 526, 331, 150], "600 K": [786, 588, 390, 191], "900 K": [811, 613, 414, 214]}, "third": {"300 K": [null, null, null, 160], "600 K": [805, 607, 408, 207], "900 K": [876, 678, 480, 289]}}, "conductivity_over_relaxation_time_1e18_per_ohm_m_s": {"300 K": [0.005, 0.05, 0.49, 3.8], "600 K": [0.0033, 0.033, 0.33, 2.9], "900 K": [0.0027, 0.027, 0.27, 2.5]}, "conductivity_over_relaxation_time_by_axis_1e18_per_ohm_m_s": {"best conducting": {"300 K": [0.0099, 0.098, 0.95, 6.9], "600 K": [0.006, 0.059, 0.59, 5.1], "900 K": [0.0047, 0.047, 0.47, 4.3]}, "second": {"300 K": [0.0052, 0.052, 0.51, 4.3], "600 K": [0.0039, 0.039, 0.39, 3.6], "900 K": [0.0034, 0.034, 0.34, 3.2]}, "third": {"300 K": [null, null, null, 0.024], "600 K": [2.1e-05, 0.00021, 0.0021, 0.02], "900 K": [2.1e-05, 0.00021, 0.0021, 0.021]}}, "fermi_level_below_the_valence_band_top_eV": {"300 K": [-0.16, -0.1, -0.04, 0.04], "600 K": [-0.37, -0.25, -0.13, 0.0], "900 K": [-0.59, -0.41, -0.23, -0.04]}, "conductivity_mass_in_electron_masses": {"300 K": [5.6, 5.6, 5.8, 7.5], "600 K": [8.5, 8.6, 8.7, 9.7], "900 K": [10, 10, 10, 11]}, "seebeck_mass_in_electron_masses": {"300 K": [5.1, 5.1, 5.2, 5.1], "600 K": [4.3, 4.3, 4.3, 4.0], "900 K": [3.6, 3.6, 3.6, 3.4]}, "highest_power_factor_over_relaxation_time_1e10_W_per_m_K2_s": {"300 K": 7.1, "600 K": 9.4, "900 K": 11}, "doping_at_that_power_factor_per_cm3": {"300 K": 5e+20, "600 K": 9e+20, "900 K": 1e+21}, "seebeck_coefficient_at_that_power_factor_microvolt_per_K": {"300 K": 177, "600 K": 189, "900 K": 206}, "gap_of_these_bands_eV": 2.63}, "ground_state": {"method": "r²SCAN", "program": "dft", "energy_above_hull_meV_per_atom": 0, "magnetic_order": "none"}, "notes_on_the_results": {"notes": ["The holes are so heavy that they may hop rather than move in bands, which the calculation assumes.", "The bands have a gap of 2.63 eV, against a gap of 2.78 eV without spin–orbit coupling.", "The sums count the calculated bands' states within 1.2 eV of the band edges, with BoltzTraP2's limit on the Fermi function's argument (fd._FD_XMAX) set to 60. For the second set, our script finds the mean squared velocity at each energy in bins of 0.005 meV, on up to eight randomly shifted k-meshes.", "BoltzTraP2 interpolated the bands from 1,291 k-points that symmetry leaves distinct, and misses further points near the edges by about 1 meV. The crystal's lattice planes lie up to 16.6 Å apart, so each k-point near a band edge was put on a line of 16 across the zone, at right angles to those planes. As a check, the sums were repeated with lines of half as many, and with a Fourier series that is smoother from one line to the next, each time with other random shifts. That changes the given tables of Seebeck coefficients and conductivities by 5% or less, with a coefficient's size taken as at least 86 μV/K and at most 500. Any that it changes by over 5%, or doesn't give, is null, as is an axis's coefficient wherever its conductivity is. So is any mass or power factor that rests on one, or itself changes by over 10%, or whose best doping isn't settled.", "The values without an axis are for grains of all orientations side by side. In so low a symmetry the axes are the conductivity's principal ones, which are found anew at each doping and temperature. It can conduct under 5% as well along the third as it does at best, so the coefficient there is of little use.", "The highest power factor is sought among the dopings of 10¹⁷ to 10²¹ per cm³ that give the coefficient the carriers' own sign, and leave the Fermi level within 0.5 eV of the gap. At 900 K it is still rising at one of those limits.", "The remaining notes are on the crystal's structure and ground state.", "The ground state's band edges weren't searched for again with spin–orbit coupling, so its gap with that may be too wide.", "Without spin–orbit coupling, a wide gap in r²SCAN of an oxide of Bi is typically within about 10% of the measured edge of absorption."]}, "run_times": {"this_property": ["r²SCAN+SOC single point with band energies, 14 runs (38 atoms, 24 k-points): from 71 s (bands at 17 k-points) to 32 min (bands at 116 k-points) on 16 vCPUs, summing to 2.1 h.", "BoltzTraP2, band interpolation and Boltzmann transport, 3 runs (38 atoms, 58 bands): from 66 s (655 irreducible k-points) to 2.6 min (1,291 irreducible k-points) on 4 vCPUs (AMD EPYC), summing to 5.8 min.", "Together these used 35 vCPU-hours."]}}